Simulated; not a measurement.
{"formula": "MnZn", "space_group": "P4/nmm", "property": "relaxed structure and formation energy", "method": {"name": "r²SCAN", "program": "dft", "known_error": "On magnetic metals in our tests, it missed measured formation enthalpies by 0.08 eV per atom and volumes by 2% on average. Its competing phases and elements may have used any of our builds. Put on one zero, their energies agreed within 0.13 meV per atom in nine of ten, but about one magnetic run in fifty ended in another state."}, "notes": ["A learned potential took the relaxation's first steps, and DFT finished it. No distortion of lower symmetry was looked for, except any that an order of spins or orbitals brings, so the crystal may be unstable against one.", "The hull is built from a list of measured and predicted phases of these elements, in the same method. Most of those were relaxed by a learned potential and then loosely by DFT, which in a few left the potential's cell as it was.", "In our tests the cohesive energies of 22 transition metals missed by 0.4 eV per atom on average, and a compound carries its elements' errors in proportion.", "The states at the Fermi level are averaged over about 0.1 eV.", "The formation energy is relative to antiferromagnetic δ-Mn (lower in r²SCAN than its usual form) and hcp Zn.", "r²SCAN can give a metal moments that are too large, or that the real one lacks, and can choose the wrong order.", "r²SCAN's large moments on Mn made several metals' volumes over 5% too large in our tests."], "structure": {"origin_choice": 2, "cell": {"a": 2.875, "c": 6.918}, "sites": [["Mn", "2c", 0.25, 0.25, 0.126], ["Zn", "2c", 0.25, 0.25, 0.6215]], "relaxed_in": "r²SCAN", "before_relaxation": {"source": "a calculated one from the Open Quantum Materials Database", "space_group": "P4/nmm", "origin_choice": 2, "cell": {"a": 2.809, "c": 6.138}, "sites": [["Mn", "2c", 0.25, 0.25, 0.0951], ["Zn", "2c", 0.25, 0.25, 0.6386]]}}, "values": {"formation_energy_eV_per_atom": -0.063, "energy_above_hull_meV_per_atom": 48, "cohesive_energy_eV_per_atom": 2.41, "band_gap_eV": 0.0, "states_at_fermi_level_per_eV_per_atom": 0.4, "unenhanced_sommerfeld_coefficient_mJ_per_K2_per_mol_of_atoms": 0.94, "density_g_per_cm3": 6.99, "volume_Å3_per_atom": 14.29, "magnetic_order": "antiferromagnetic", "kind_of_order_is_decided_in_this_method": true, "net_moment_μB_per_formula_unit": 0.0, "dimensions_of_bonding": 3, "is_polar": false, "nearest_neighbours_Å": {"Zn–Zn": 2.64, "Mn–Mn": 2.68}, "neighbours": {"Mn": "8 Mn (4 at 2.68 and 4 at 2.87 Å) and 4 Zn at 2.68 Å [cuboctahedron]", "Zn": "8 Zn (4 at 2.64 and 4 at 2.87 Å) and 4 Mn at 2.68 Å [cuboctahedron]"}, "lowest_mixture_of_other_formulas": [{"formula": "Mn3Zn2", "space_group": "P4/mmm", "share_of_atoms": 0.625, "formation_energy_eV_per_atom": -0.098, "structure_is_from": "our own calculations"}, {"formula": "MnZn2", "space_group": "P6_3/mmc", "share_of_atoms": 0.375, "formation_energy_eV_per_atom": -0.105, "structure_is_by_analogy": true}], "energy_above_that_mixture_meV_per_atom": 37}, "measured": ["Measured on MnZn (Pm-3m): volume 14.47 Å³/atom (diffraction)."], "notes_on_the_results": {"notes": ["The crystal lies 48 meV per atom above another structure of this formula, a measured one (COD 1522571) in space group Pm-3m. That structure has a formation energy of −0.111 eV per atom and 14.1 Å³ per atom, and is listed with 2 atoms in its primitive cell. On its own mesh of k-points, that structure's gap is zero in r²SCAN."]}, "run_times": {"relaxation_and_ground_state": ["The learned potential PET-OMat, first guess at the structure, which DFT may not use (4 atoms): 10 s on 4 vCPUs (Intel Xeon).", "r²SCAN single point, 29 runs: from 3 s (4 atoms, 648 k-points, light settings) to 18 s (8 atoms, 384 k-points, spin-polarised, light settings) on 4 vCPUs, summing to 3.6 min.", "r²SCAN single point, 5 runs (spin-polarised, light settings): from 5 s (8 atoms, 400 k-points) to 10 s (16 atoms, 250 k-points) on 16 vCPUs (AMD EPYC), summing to 38 s.", "r²SCAN relaxation, 7 runs (4 atoms, spin-polarised): from 11 s (648 k-points, 2 steps) to 37 s (648 k-points, 15 steps) on 4 vCPUs, summing to 2.4 min.", "r²SCAN relaxation, 10 runs (spin-polarised): from 7 s (8 atoms, 336 k-points, 5 steps) to 35 s (16 atoms, 180 k-points, 12 steps) on 16 vCPUs (AMD EPYC), summing to 3.0 min.", "r²SCAN single point with band energies (4 atoms, 3,584 k-points, bands at 333 k-points, spin-polarised): 14 s on 16 vCPUs (AMD EPYC).", "Together these used 86 vCPU-minutes."]}}